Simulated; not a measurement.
{"formula": "KCeAgTe3", "space_group": "P2_1/m", "property": "relaxed structure and formation energy", "method": {"name": "r²SCAN+rVV10", "program": "dft", "known_error": "On compounds with a large volume per atom in our tests, it missed measured formation enthalpies by 0.06 eV per atom and volumes by 1.7% on average. Its competing phases and elements may have used any of our builds. Put on one zero, their energies agreed within 0.13 meV per atom in nine of ten, but about one magnetic run in fifty ended in another state."}, "notes": ["DFT took every step of the relaxation. No distortion of lower symmetry was looked for, except any that an order of spins or orbitals brings, so the crystal may be unstable against one.", "The values with spin–orbit coupling rest on a further run, with no atom moved. All the others leave it out.", "The hull is built from a list of measured and predicted phases of these elements, in the same method. Most of those were relaxed by a learned potential and then loosely by DFT, which in a few left the potential's cell as it was.", "In our tests the cohesive energies of 22 transition metals missed by 0.4 eV per atom on average, and a compound carries its elements' errors in proportion.", "A label such as Te1 counts that element's sites, in the structure's order.", "The formation energy is relative to bcc K, fcc Ag, fcc Ce and trigonal Te.", "Our list of phases has no other structure of this formula, so none was compared.", "r²SCAN leaves the 4f electron of trivalent Ce at the Fermi level, which can make an insulator a metal. A partly filled 4f shell has several states in r²SCAN, and a calculation can end in one that is up to 0.1 eV per atom above the lowest.", "Its two gaps alone don't show whether spin–orbit coupling has inverted the bands.", "r²SCAN+rVV10 puts Cu's and Ag's filled d levels too high, so such a compound's gap is typically 0.6 to 1.1 eV too narrow, and can close."], "caution": "Some of these results are doubtful; see the notes after them.", "values": {"formation_energy_eV_per_atom": -1.098, "energy_above_hull_meV_per_atom": 52, "cohesive_energy_eV_per_atom": 3.76, "band_gap_eV": 0.23, "gap_is_direct": false, "least_direct_gap_eV": 0.25, "density_g_per_cm3": 5.52, "volume_Å3_per_atom": 33.57, "magnetic_order": "none", "formation_energy_with_spin_orbit_eV_per_atom": -1.101, "band_gap_with_spin_orbit_eV": 0.15, "least_direct_gap_with_spin_orbit_eV": 0.19, "dimensions_of_bonding": 3, "is_polar": false, "nearest_neighbours_Å": {"Ag–Te": 2.82, "Ce–Te": 3.03, "K–Te": 3.53}, "neighbours": {"K": "7 Te at 3.53 to 3.84 Å", "Ag": "4 Te (1 at 2.82, 2 at 2.86 and 1 at 2.90 Å), 2 Ag at 3.05 Å and 2 Ce at 3.60 Å [AgTe₄ tetrahedron, angles 102 to 116°]", "Ce": "6 Te at 3.03 to 3.12 Å and 2 Ag at 3.60 Å [CeTe₆ octahedron, angles 84 to 99°]", "Te1": "1 Ag at 2.82 Å, 2 Ce at 3.06 Å and 2 K at 3.58 Å", "Te2": "3 Ce (1 at 3.11 and 2 at 3.12 Å) and 2 K at 3.54 Å", "Te3": "3 Ag (2 at 2.86 and 1 at 2.90 Å), 1 Ce at 3.03 Å and 3 K (2 at 3.53 and 1 at 3.84 Å)"}, "shortest_distances_of_other_pairs_Å": {"K–Ag": 3.92}, "lowest_mixture_of_other_formulas": [{"formula": "KCeTe2", "space_group": "R-3m", "share_of_atoms": 0.367, "formation_energy_eV_per_atom": -1.666, "structure_is_by_analogy": true}, {"formula": "KCeAgTe4", "space_group": "P4/nmm", "share_of_atoms": 0.34, "formation_energy_eV_per_atom": -1.009, "structure_is_from": "the Materials Project"}, {"formula": "K4Ag18Te11", "space_group": "Fm-3m", "share_of_atoms": 0.216, "formation_energy_eV_per_atom": -0.348, "structure_is_from": "the Materials Project"}, {"formula": "Ce10Te19", "space_group": "P4_2/n", "share_of_atoms": 0.076, "formation_energy_eV_per_atom": -1.563, "structure_is_from": "the Materials Project"}], "energy_above_that_mixture_meV_per_atom": 52}, "structure": {"cell": {"a": 8.559, "b": 4.49, "c": 11.023, "beta": 108.02}, "sites": [["K", "2e", 0.2628, 0.25, 0.3086], ["Ag", "2e", 0.0782, 0.25, 0.5925], ["Ce", "2e", 0.6947, 0.25, 0.1605], ["Te", "2e", 0.0645, 0.25, 0.8445], ["Te", "2e", 0.566, 0.25, 0.8635], ["Te", "2e", 0.7336, 0.25, 0.4431]], "relaxed_in": "r²SCAN+rVV10", "before_relaxation": {"source": "a calculated one from the Alexandria database", "space_group": "P2_1/m", "cell": {"a": 8.964, "b": 4.527, "c": 11.044, "beta": 108.58}, "sites": [["K", "2e", 0.246, 0.25, 0.2924], ["Ag", "2e", 0.0807, 0.25, 0.5933], ["Ce", "2e", 0.6912, 0.25, 0.1608], ["Te", "2e", 0.0802, 0.25, 0.8502], ["Te", "2e", 0.5582, 0.25, 0.8605], ["Te", "2e", 0.7439, 0.25, 0.448]]}}, "notes_on_the_results": {"notes": ["With a gap as narrow as this crystal's, r²SCAN+rVV10 can put the wrong valley lowest, as it does in Ge.", "Through its 4 Te, Ag shares edges with 2 Ag and 2 Ce, and corners with 2 Ag (Ag–Te–Ag 103°) and 1 Ce. Through its 6 Te, Ce shares edges with 2 Ag and 4 Ce, and a corner with 1 Ag. That count leaves out K.", "No lower state came from starting with parallel or opposed spins.", "The band gap is indirect, from Γ to the zone-boundary point k = (0.5, 0, 0). The least direct gap lies at Γ. Here k is in the reciprocal axes of the conventional cell.", "Its Ce comes out tetravalent, with no moment, which is doubtful in a compound without N, O, F or Cl: in our tests Ce was trivalent in all 30 such compounds that had a gap and a measured structure, though most of their formulas ask for that. So the real crystal, if it exists, may have moments on Ce, and then a narrower gap or none, whatever the method's usual error."]}, "run_times": {"relaxation_and_ground_state": ["The learned potential PET-MAD, first guess at the structure, which DFT may not use (12 atoms): 13 s on 4 vCPUs (AMD EPYC).", "r²SCAN+rVV10 single point, 9 runs (12 atoms): from 19 s (36 k-points) to 85 s (30 k-points, spin-polarised) on 4 vCPUs (Intel Xeon), summing to 4.6 min.", "r²SCAN+rVV10 single point, 22 runs: from 9 s (12 atoms, 144 k-points) to 51 s (24 atoms, 30 k-points, spin-polarised, light settings) on 16 vCPUs, summing to 9.1 min.", "r²SCAN+rVV10 relaxation, 4 runs (12 atoms): from 12 s (30 k-points, 6 steps) to 61 s (100 k-points, spin-polarised, 7 steps) on 16 vCPUs, summing to 2.2 min.", "r²SCAN+rVV10 single point (12 atoms, 48 k-points, spin-polarised, light settings): 18 s on 16 vCPUs (AMD EPYC).", "r²SCAN+rVV10 single point with band energies, 2 runs (12 atoms, 60 k-points): 17 s (bands at 36 k-points) and 26 s (bands at 110 k-points) on 16 vCPUs (Intel Xeon).", "r²SCAN+rVV10+SOC single point with band energies, 2 runs (12 atoms, 36 k-points): 22 s (bands at 13 k-points) and 45 s (with a search for the band edges over many further k-points) on 16 vCPUs (Intel Xeon).", "Together these used 3.9 vCPU-hours."]}}